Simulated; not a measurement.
{"formula": "Fr2SnAs2", "space_group": "Ibam", "property": "electric field gradients and quadrupole couplings", "method": {"name": "r²SCAN+rVV10", "program": "dft", "known_error": "In our tests on 74 crystals, 83 quadrupole couplings of various elements lay typically 10% from the measured ones, and within 25% four times in five, though small ones can be far off."}, "notes": ["The gradients are for atoms at rest. Vzz is the tensor's principal value of largest size. A coupling is the size of eQVzz/h, for the isotope's tabulated quadrupole moment Q (Stone, IAEA, INDC(NDS)-0833, 2021).", "Spin–orbit coupling is left out, which can move the gradients at and beside Sn. In our tests it moved some heavy elements' by next to nothing, and Bi's in Bi₂Se₃ by over half.", "We haven't compared a gradient at Fr with measurement, so the known error doesn't cover it.", "The remaining notes are on the crystal's structure and ground state.", "Nearly all the compounds of Fr from which the hull is built are copies of like elements' compounds, so a missing competing phase is likelier than usual."], "caution": "Some of these results are doubtful; see the notes after them.", "structure": {"cell": {"a": 7.818, "b": 14.959, "c": 6.962}, "sites": [["Fr", "8j", 0.1598, 0.3515, 0], ["Sn", "4a", 0, 0, 0.25], ["As", "8j", 0.1738, 0.0968, 0]], "relaxed_in": "r²SCAN+rVV10", "starting_structure": "a guess, made by putting other elements into another crystal's structure, with its cell estimated from like compounds, by learned potentials and a fit to DFT's volumes"}, "values": {"sites": {"Fr": {"Vzz_1e21_V_per_m2": 16.0, "asymmetry": 0.84}, "Sn": {"Vzz_1e21_V_per_m2": -0.89, "asymmetry": 0.31}, "As": {"Vzz_1e21_V_per_m2": -20.8, "asymmetry": 0.58, "Vzz_axis": "at 89° to its shortest bond (to Sn)", "isotope": "75As", "quadrupole_coupling_size_MHz": 156, "highest_NQR_line_MHz": 82.4}}}, "ground_state": {"method": "r²SCAN+rVV10", "program": "dft", "energy_above_hull_meV_per_atom": 0, "magnetic_order": "none"}, "notes_on_the_results": {"notes": ["By Löwdin's projections, As's p orbital along the axis of Vzz holds 1.69 electrons, and the two across it 1.22 each on average. These counts move charge from anions to cations, so they compare only between sites with like neighbours, and to about 0.03 electron. In our tests such counts followed large changes of a gradient, but not always those of about 10%.", "Where the asymmetry is near 1, Vzz's sign and axis say little.", "The remaining notes are on the crystal's structure and ground state.", "At its size, the gap in r²SCAN+rVV10 is typically 20 to 40% too narrow, by our tests, and can be under half the real one."]}, "run_times": {"this_property": ["r²SCAN+rVV10 single point with electric field gradients (10 atoms, 96 k-points): 36 s on 4 vCPUs (AMD EPYC).", "r²SCAN+rVV10 single point (10 atoms, 96 k-points): 36 s on 4 vCPUs (AMD EPYC).", "Together these used 4.8 vCPU-minutes."]}}